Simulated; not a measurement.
{"what": "The passage of one Zr atom through monolayer 1T-SnS₂ with one S vacancy in the upper face.", "series": ["Metals through monolayer 1T-SnS₂ with one S vacancy in the upper face (the metal changes)", "Zr through openings in monolayer 1T-SnS₂ (the opening changes)", "Zr through sheets with one chalcogen vacancy in the upper face (the sheet changes)"], "method": "Plane-wave PAW DFT in our DFT code, with a smooth cutoff about 330 eV, Gaussian smearing of 0.01 eV, a dipole correction and a search for lower electronic states at each minimum and top. Structures, and every value that names no other method, are from r²SCAN+rVV10 on Γ alone, at its own lattice constant. The values of HSE06+rVV10, rev-vdW-DF2, RPBE are single points at those structures, and not their own minima or saddles. HSE06's rVV10 has our DFT code's own fitted damping. RPBE has no dispersion. Each value under energies includes the change that r²SCAN+rVV10 gave on a Γ-centred 3×3 k-mesh. The periodic cell is neutral, with one guest, and the sheet free-standing, with no substrate, metal film or field. Energies are static, with no zero-point or thermal terms, and with collinear spin and no spin–orbit coupling.", "search": "The learned potential PET-MAD-S 1.6 proposed the structures: it dropped the atom on up to ten spots of each face (or of one, where they're alike) and put it at 16 random places in the sheet, all within 2.7 Å of the defect's middle, and relaxed 12 ways through, of which 3 had their minima relaxed in DFT. The minima and tops given here were then relaxed in r²SCAN+rVV10, with every atom free and the cell fixed, the tops by a climbing elastic band. The atom was also dropped into the widest channel in r²SCAN+rVV10 itself. The path is the lowest over all those hops, which may be joined through copies by symmetry. Hops that looked far lower than the highest weren't climbed. No path was tried on which the atom stays behind in place of one of the sheet's, so a lower route may exist.", "lab_check": "The barriers are unchecked, as we found no measured one for a metal's passage through a known opening. Against related measurements, mostly on supported sheets or bulk crystals, r²SCAN+rVV10 missed two of our marks. Taking a top under the free atom's energy plus 0.3 eV as passable, it gave 4 of 5 reported outcomes (3 of them inferred with DFT's help), but not the only one that was blocked, Au at bilayer silica. For K on graphene it gave a binding 46% (0.46 eV) stronger, and a height just over 7% lower, than those on graphite, against marks of 25% and 7%. It met our marks on 6 bond lengths in graphene's holes (1.2% off on average; 4 are EXAFS fits of N-doped carbon powders) and on adatoms' sites and magnetism (5 of 6 right, but not Co's site).", "known_errors": "The search can miss a lower path or minimum. A second one, with other random starts and twice the effort, moved 5 of 58 random cases' barriers by over 0.1 eV: one down by 0.4 eV (53%), and four up by 8 to 14%. Another learned potential led DFT to a barrier over 0.1 eV lower in 2 of 27 (by 4 to 5%), and to such a deeper minimum in 1 of 28 (by 7% of its binding). Cells about twice as large moved 10 barriers by 0.05 eV on average (1.5% of their mean, but 45% of the smallest), and their binding energies by up to 7%, though the cases that depend most on the k-mesh weren't among them. In 4 cases VASP, on the same structures, differed by up to 0.02 eV in the barrier (at most 8%) and up to 0.13 eV in the binding energy (29% of that one).", "definitions": "A minimum counts if the guest has pulled none of the sheet's atoms from its place and lies within 3.5 Å of the defect's axis, or else only where no other was found. A landing is the lowest such one that an atom dropped from that side relaxed into, which can lie within the sheet, or at which the proposed paths stopped at over 2.0 Å from the middle on that side, if the way from there has the same top. A barrier is the path's top over that landing, so it leaves out the energy to get away again afterwards. The binding energy is the free atom's and the empty sheet's, less that of the deepest minimum that counts, which needn't lie on the path. A height is over the sheet's middle plane, as that lies about the atom. The solid metal is hcp Zr. An atom is out of its place if it has lost over half of its bonds or, except at a landing, if the guest has taken its site. Such exchanges weren't searched for, and can lie much deeper.", "doubts": ["Some of these results are doubtful; see the notes after them."], "empty_sheet": {"cell": "Sn16S31", "unstrained_lattice_constant_A": 3.655, "faces_are_alike": false, "widest_straight_channel_radius_to_the_nuclei_A": 1.97, "cell_moment_muB": {"r²SCAN+rVV10": 0.0, "HSE06+rVV10": 0.0, "rev-vdW-DF2": 0.0, "RPBE": 0.0}, "highest_filled_and_lowest_empty_level_from_the_upper_vacuum_eV": {"r²SCAN+rVV10": [-6.21, -5.1], "HSE06+rVV10": [-6.47, -4.92]}, "about": "This is the lowest form that was found from starts near the plain cut. One whose atoms have hopped to other sites could be lower.", "largest_move_as_the_opening_relaxed_A": 0.54}, "free_atom_moment_muB": {"r²SCAN+rVV10": 4.0, "HSE06+rVV10": 4.0, "rev-vdW-DF2": 2.0, "RPBE": 2.0}, "outcome": "A trap lies on the path, out of which the atom has to climb about 3.1 eV in r²SCAN+rVV10, more than the barrier from above. On the way from below the atom meets a trap, out of which it has to climb about 3.6 eV in r²SCAN+rVV10, more than the barrier from that side. The highest hop stays outside the sheet, on one face, so the crossing itself is easier than the barrier.", "energies": {"barrier_from_above_eV": {"r²SCAN+rVV10": 0.59, "HSE06+rVV10": 0.66, "rev-vdW-DF2": 0.48, "RPBE": 0.5}, "barrier_from_below_eV": {"r²SCAN+rVV10": 1.36, "HSE06+rVV10": 1.35, "rev-vdW-DF2": 1.32, "RPBE": 1.27}, "binding_energy_eV": {"r²SCAN+rVV10": 8.89, "HSE06+rVV10": 9.27, "rev-vdW-DF2": 9.13, "RPBE": 8.24}, "top_over_the_free_atom_eV": {"r²SCAN+rVV10": -5.91, "HSE06+rVV10": -6.05, "rev-vdW-DF2": -6.49, "RPBE": -5.67}, "top_over_the_deepest_minimum_eV": {"r²SCAN+rVV10": 2.98, "HSE06+rVV10": 3.22, "rev-vdW-DF2": 2.64, "RPBE": 2.58}, "deepest_minimum_over_the_solid_metal_eV": {"r²SCAN+rVV10": -2.94}, "top_over_the_solid_metal_eV": {"r²SCAN+rVV10": 0.04}, "deepest_minimum_over_an_adatom_on_the_perfect_sheet_eV": {"r²SCAN+rVV10": -2.77, "HSE06+rVV10": -3.1, "rev-vdW-DF2": -2.19, "RPBE": -2.27}, "top_over_an_adatom_on_the_perfect_sheet_eV": {"r²SCAN+rVV10": 0.21, "HSE06+rVV10": 0.12, "rev-vdW-DF2": 0.45, "RPBE": 0.31}}, "landing_from_below": {"nearest_neighbours_A": {"S": [2.39, 2.39, 2.41], "Sn": [2.85]}, "guest_hirshfeld_moment_muB": 0.0, "guest_bader_charge_e": 1.82, "sheet_bonds_opened": ["S–Sn from 2.64 to 3.59 Å", "S–Sn from 2.44 to 2.95 Å", "S–Sn from 2.44 to 2.95 Å"], "largest_move_of_a_sheet_atom_A": 0.73, "cell_moment_muB": {"r²SCAN+rVV10": 0.0, "HSE06+rVV10": 0.0, "rev-vdW-DF2": 0.0, "RPBE": 0.0}, "highest_filled_and_lowest_empty_level_from_the_upper_vacuum_eV": {"r²SCAN+rVV10": [-5.84, -5.08], "HSE06+rVV10": [-6.0, -4.94]}}, "deepest_minimum": {"nearest_neighbours_A": {"S": [2.45, 2.45, 2.45], "Sn": [2.85, 2.86, 2.86]}, "guest_hirshfeld_moment_muB": 0.0, "guest_bader_charge_e": 1.8, "sheet_bonds_opened": ["S–Sn from 2.44 to 3.17 Å", "S–Sn from 2.55 to 3.16 Å", "S–Sn from 2.55 to 3.17 Å", "S–Sn from 2.44 to 3.17 Å"], "largest_move_of_a_sheet_atom_A": 0.6, "cell_moment_muB": {"r²SCAN+rVV10": 0.0, "HSE06+rVV10": 0.0, "rev-vdW-DF2": 0.0, "RPBE": 0.0}, "highest_filled_and_lowest_empty_level_from_the_upper_vacuum_eV": {"r²SCAN+rVV10": [-6.35, -4.93], "HSE06+rVV10": [-6.6, -4.76]}}, "top_of_the_path": {"nearest_neighbours_A": {"S": [2.43, 2.51, 2.76], "Sn": [2.79]}, "guest_hirshfeld_moment_muB": 0.0, "guest_bader_charge_e": 1.61, "sheet_bonds_opened": ["S–Sn from 2.54 to 3.33 Å", "S–Sn from 2.57 to 3.16 Å", "S–Sn from 2.64 to 3.49 Å"], "largest_move_of_a_sheet_atom_A": 0.75, "cell_moment_muB": {"r²SCAN+rVV10": 0.0, "HSE06+rVV10": 0.0, "rev-vdW-DF2": 0.0, "RPBE": 0.0}, "highest_filled_and_lowest_empty_level_from_the_upper_vacuum_eV": {"r²SCAN+rVV10": [-5.19, -4.83], "HSE06+rVV10": [-5.28, -4.67]}, "energy_of_bending_the_sheet_alone_eV": 2.41}, "lower_minimum_with_an_atom_of_the_sheet_out_of_its_place": {"under_the_deepest_that_counts_eV": 0.78, "from_the_axis_A": 2.11, "nearest_neighbours_A": {"S": [2.45, 2.45, 2.51, 2.57, 2.77, 2.77]}, "sheet_bonds_opened": ["S–Sn from 2.54 to 5.22 Å", "S–Sn from 2.57 to 5.00 Å", "S–Sn from 2.56 to 4.57 Å", "S–Sn from 2.64 to 6.40 Å"], "sheet_bonds_made": ["S–Sn from 5.29 to 2.53 Å"]}, "structures": {"about": "Cartesian positions in Å, from r²SCAN+rVV10, of the guest and of 24 of the sheet's atoms about its way.", "cell": [[14.62, 0.0, 0.0], [-7.31, 12.662, 0.0], [0.0, 0.0, 17.0]], "empty": ["Sn -1.66 0.96 0.51", "S -1.89 -1.12 -1.50", "S -1.78 3.39 1.67", "S -3.45 1.99 -1.14", "Sn 1.84 -5.31 -0.04", "Sn -0.08 -2.30 -0.35", "S 1.70 -3.05 1.30", "S 0.00 -4.39 -1.63", "Sn 1.95 1.22 -0.35", "S 3.49 0.05 1.30", "S 1.73 -1.00 -1.58", "Sn -0.02 4.22 0.03", "S 1.86 3.09 1.40", "S 0.03 2.20 -1.50", "Sn 3.62 -2.09 -0.10", "S 3.64 -4.22 -1.51", "S 5.47 -1.04 -1.51", "S 3.81 2.20 -1.63", "S -3.83 -0.15 1.67", "Sn -1.86 -5.31 -0.01", "S 0.00 -6.31 1.44", "Sn -3.67 -2.10 0.03", "S -1.75 -3.16 1.40", "S -3.67 -4.22 -1.45"], "landing_from_below": ["Zr -1.83 1.06 -2.33", "Sn -1.36 0.79 0.46", "S -2.00 -1.30 -1.96", "S -1.72 3.14 1.42", "S -3.85 2.22 -1.70", "Sn 1.82 -5.26 0.08", "Sn -0.02 -2.08 0.08", "S 1.83 -3.18 1.57", "S 0.01 -4.18 -1.39", "Sn 1.79 1.06 0.09", "S 3.66 0.01 1.57", "S 1.89 -1.09 -1.43", "Sn 0.03 4.29 -0.07", "S 1.79 3.36 1.47", "S 0.13 2.38 -1.96", "Sn 3.62 -2.09 0.10", "S 3.63 -4.20 -1.39", "S 5.45 -1.05 -1.38", "S 3.62 2.08 -1.39", "S -3.58 -0.08 1.42", "Sn -1.84 -5.28 -0.02", "S -0.01 -6.36 1.48", "Sn -3.70 -2.17 -0.07", "S -2.02 -3.23 1.47", "S -3.70 -4.25 -1.52"], "deepest_minimum": ["Zr 0.00 0.00 -1.55", "Sn -1.93 1.12 0.22", "S -2.09 -1.21 -1.92", "S -1.78 3.26 1.50", "S -3.65 2.11 -1.36", "Sn 1.84 -5.30 0.04", "Sn 0.00 -2.23 0.23", "S 1.93 -3.18 1.50", "S 0.00 -4.22 -1.36", "Sn 1.93 1.12 0.23", "S 3.72 -0.09 1.51", "S 2.10 -1.21 -1.91", "Sn 0.00 4.23 -0.12", "S 1.78 3.27 1.50", "S 0.00 2.42 -1.91", "Sn 3.66 -2.12 -0.12", "S 3.65 -4.28 -1.47", "S 5.53 -1.03 -1.47", "S 3.65 2.11 -1.36", "S -3.72 -0.09 1.50", "Sn -1.84 -5.30 0.04", "S 0.00 -6.32 1.53", "Sn -3.66 -2.11 -0.12", "S -1.94 -3.18 1.50", "S -3.65 -4.28 -1.48"], "top_of_the_path": ["Zr 0.33 -1.36 1.67", "Sn -1.65 0.94 0.17", "S -2.05 -1.01 -1.81", "S -1.78 3.19 1.56", "S -3.56 2.05 -1.30", "Sn 1.87 -5.36 -0.06", "Sn 0.02 -2.00 -1.03", "S 1.81 -3.28 1.48", "S 0.01 -4.39 -1.65", "Sn 1.67 1.05 -0.22", "S 2.86 -0.27 1.54", "S 2.08 -0.98 -1.90", "Sn 0.00 4.24 0.04", "S 1.80 3.12 1.44", "S -0.04 2.26 -1.57", "Sn 3.64 -2.18 0.00", "S 3.72 -4.29 -1.45", "S 5.48 -1.06 -1.37", "S 3.65 2.12 -1.42", "S -3.76 0.00 1.60", "Sn -1.80 -5.26 0.04", "S 0.01 -6.31 1.47", "Sn -3.63 -2.04 0.06", "S -1.63 -2.92 1.50", "S -3.60 -4.22 -1.35"]}, "notes_on_the_results": {"doubts": ["The finer k-mesh moved r²SCAN+rVV10's barrier from 0.42 to 0.59 eV, so it probably depends on the cell's size too."]}, "run_times": ["relaxation with r²SCAN+rVV10 in our DFT code (3 atoms): 7 s on 8 vCPUs (AMD EPYC).", "starting structures, relaxed by the learned potential PET-MAD-S 1.6 (47 atoms): 28 s on 4 vCPUs (AMD EPYC).", "r²SCAN+rVV10 relaxations in our DFT code, with searches for lower electronic states, 30 runs (47 to 48 atoms): 24 to 225 s each on 16 vCPUs (AMD EPYC, AMD EPYC 9755, Intel Xeon, Intel Xeon 6975P-C).", "a search for resting places and paths, by the learned potential PET-MAD-S 1.6 (48 atoms): 1,169 s on 8 vCPUs (AMD EPYC).", "r²SCAN+rVV10 climbing elastic band in our DFT code, with a search for lower electronic states at its top, 8 runs (48 atoms): 182 to 725 s each on 16 vCPUs (AMD EPYC, Intel Xeon).", "single points in our DFT code, with searches for lower electronic states, by r²SCAN+rVV10, rev-vdW-DF2, RPBE, 6 runs (1 to 48 atoms): 94 to 204 s each on 16 vCPUs (AMD EPYC, AMD EPYC 9755, Intel Xeon).", "HSE06+rVV10 single point in our DFT code, started from r²SCAN+rVV10's, with searches for lower electronic states, 4 runs (48 atoms): 20 to 25 s each on one H100.", "single points in our DFT code, with searches for lower electronic states, by r²SCAN+rVV10 (47 atoms): 23 s on 16 vCPUs (AMD EPYC).", "HSE06+rVV10 single point in our DFT code, started from r²SCAN+rVV10's, with searches for lower electronic states, 2 runs (1 to 47 atoms): 17 to 24 s each on one H200.", "r²SCAN+rVV10 single points of the free atom in our DFT code, from 2 starts of its spin, with searches for lower electronic states (1 atoms): 160 s on 8 vCPUs (Intel Xeon).", "rev-vdW-DF2 single points of the free atom in our DFT code, from 2 starts of its spin, with searches for lower electronic states (1 atoms): 64 s on 8 vCPUs (AMD EPYC).", "RPBE single points of the free atom in our DFT code, from 2 starts of its spin, with searches for lower electronic states (1 atoms): 135 s on 8 vCPUs (Intel Xeon).", "HSE06+rVV10 single points of the free atom in our DFT code, from 2 starts of its spin, with searches for lower electronic states (1 atoms): 110 s on 8 vCPUs (AMD EPYC).", "r²SCAN+rVV10 relaxation of the solid metal in our DFT code (2 atoms): 32 s on 8 vCPUs (Intel Xeon)."]}